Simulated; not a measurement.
{"formula": "Ni5InTe", "space_group": "P4/mmm", "property": "Bader charges", "method": {"name": "r²SCAN, with Bader's analysis of the density", "program": "our DFT code", "known_error": "In our tests on over 100 crystals, our DFT code's and VASP's mean charges of an element differed by 0.01 e in the median, and by about 0.3 e at most, in perchlorates, where our DFT code's match a calculation with all the electrons."}, "notes": ["Sites are numbered by element in the order of the structure's list, and are given only where an element's atoms differ by 0.05 e or more.", "A Bader charge is not an oxidation state: in a salt it's usually smaller, and in an alloy it also counts how the atoms share the space.", "Our own script averages the atoms' charges, and gives any maximum of the density on a bond between two like atoms of a non-metal or metalloid to those atoms.", "Electrons between the atoms, as in an electride, count as an atom's unless the density has a maximum there.", "The values leave out spin–orbit coupling."], "values": {"mean_charges_e": {"Ni": -0.09, "In": 0.52, "Te": -0.05}, "charges_of_unlike_sites_e": {"Ni1": -0.16, "Ni2": -0.08}, "mean_basin_volumes_Å3": {"Ni": 12.5, "In": 14.3, "Te": 21.1}}, "structure": {"cell": {"a": 3.731, "c": 7.025}, "sites": [["Ni", "1a", 0, 0, 0], ["Ni", "4i", 0, 0.5, 0.2592], ["In", "1c", 0.5, 0.5, 0], ["Te", "1b", 0, 0, 0.5]], "relaxed_in": "r²SCAN", "starting_structure": "a calculated one from the Alexandria database"}, "ground_state": {"method": "r²SCAN", "program": "our DFT code", "energy_above_hull_meV_per_atom": 113, "magnetic_order": "none"}, "run_times": {"this_property": ["Our DFT code, r²SCAN single point with Bader charges (7 atoms, 968 k-points): 21 s on 4 vCPUs (AMD EPYC)."]}}